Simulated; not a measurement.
{"formula": "BaRuV2O8", "space_group": "P-3", "property": "a calculation that gave no result", "of": {"calculation": "magnetocrystalline anisotropy", "settings": {"functional": "r2SCAN", "self-consistent": false}}, "method": {"name": "magnetocrystalline anisotropy, for the crystal as relaxed in r²SCAN", "program": "dft"}, "notes": ["The remaining notes are on the crystal's structure and ground state.", "r²SCAN can choose the wrong magnetic order, or give one to a crystal that really has none."], "caution": "The crystal's structure or ground state is in some doubt; see the notes after the results.", "structure": {"cell": {"a": 5.33, "c": 7.288}, "sites": [["Ba", "1a", 0, 0, 0], ["Ru", "1b", 0, 0, 0.5], ["V", "2d", "1/3", "2/3", 0.2681], ["O", "2d", "1/3", "2/3", 0.0416], ["O", "6g", 0.0772, 0.32, 0.335]], "relaxed_in": "r²SCAN", "starting_structure": "a calculated one from the Alexandria database"}, "ground_state": {"method": "r²SCAN", "program": "dft", "energy_above_hull_meV_per_atom": 39, "magnetic_order": "antiferromagnetic"}, "notes_on_the_results": {"notes": ["The anisotropy is not settled, since second variation couldn't be solved, and self-consistent runs alone aren't made for an order of so low a symmetry. The finest k-mesh has 45 points, with a smearing of 0.05 eV.", "The remaining notes are on the crystal's structure and ground state.", "In its magnetic order, a distortion strains the crystal by up to 0.8% and shifts atoms by up to 0.07 Å, which is averaged out in the structure that is given.", "Without a U, the gap in r²SCAN of a compound with moments on an open d shell can be several times too narrow.", "The ground state leaves out spin–orbit coupling, which is strong on Ru, and can change or remove the moments, and with them the order and any gap."]}, "run_times": {"this_calculation": ["r²SCAN single point with force-theorem magnetic anisotropy, stopped by an error (24 atoms, 45 k-points, spin-polarised): 67 s on 16 vCPUs (AMD EPYC).", "r²SCAN single point (24 atoms, 45 k-points, spin-polarised): 49 s on 16 vCPUs (AMD EPYC).", "pymatgen, Ewald sums of magnetic dipoles: 1 s on 4 vCPUs (AMD EPYC).", "Together these used 31 vCPU-minutes."]}}